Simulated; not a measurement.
{"formula": "Co2O(CO3)2", "space_group": "C2", "property": "magnetic ground state among collinear orders", "method": {"name": "r²SCAN+U (U = 2.3 eV on Co)", "program": "dft", "known_error": "On oxides and halides with a U in our tests, it told rightly whether a magnet has a net moment or is an antiferromagnet in 158 of 184, missed measured ordered moments by 0.3 μB on average, and gave an order to 10 of 11 that really have none. Its competing phases and elements may have used any of our builds. Put on one zero, their energies agreed within 0.13 meV per atom in nine of ten, but about one magnetic run in fifty ended in another state."}, "notes": ["The moments are spins alone, and a site's is that within a sphere whose radius is about 0.4 of its atom's shortest bond.", "A label such as Co1 counts that element's sites, in the structure's order.", "In our tests on oxides, the gap in r²SCAN with a U missed measured ones by 0.5 eV on average, and was about as often too wide as too narrow."], "caution": "Some of these results are doubtful; see the notes after them.", "values": {"magnetic_order": "antiferromagnetic", "kind_of_order_is_decided_in_this_method": true, "net_moment_μB_per_formula_unit": 0.0, "site_moments_μB": {"Co1": [2.72, -2.72], "Co2": [2.71, -2.71], "Co3": [2.73, -2.73], "O2": [0.06, -0.06], "O3": [0.09, -0.09], "O4": [0.09, -0.09], "O5": [0.07, -0.07], "O6": [0.05, -0.05], "O7": [0.11, -0.11], "O9": [0.06, -0.06], "O10": [0.04, -0.04], "O11": [0.08, -0.08]}, "list_of_orders": [{"order": "the ground state's order (spins opposed in all of the Co2–Co3 pairs at 3.42 Å, all of the Co1–Co1 pairs at 3.44 Å, all of the Co1–Co3 pairs at 4.13 Å, none of the Co2–Co3 pairs at 4.42 Å and none at 4.73 Å)", "energy_meV_per_magnetic_atom": -241}, {"order": "spins opposed in all of the Co2–Co3 pairs at 3.42 Å, all of the Co1–Co1 pairs at 3.44 Å, all of the Co1–Co3 pairs at 4.13 Å, all of the Co2–Co3 pairs at 4.42 Å and all at 4.73 Å", "energy_meV_per_magnetic_atom": -240}, {"order": "spins opposed in all of the Co2–Co3 pairs at 3.42 Å, all of the Co1–Co1 pairs at 3.44 Å, all of the Co1–Co3 pairs at 4.13 Å, none of the Co2–Co3 pairs at 4.42 Å and all at 4.73 Å", "energy_meV_per_magnetic_atom": -240}, {"order": "parallel spins", "energy_meV_per_magnetic_atom": 0}]}, "structure": {"cell": {"a": 13.144, "b": 8.071, "c": 10.303, "beta": 88.66}, "sites": [["Co", "4c", -0.0045, 0, 0.1671], ["Co", "4c", 0.1573, 0.4956, 0.6069], ["Co", "4c", 0.1922, 0.5301, 0.2779], ["C", "4c", -0.0156, 0.3381, 0.7355], ["C", "4c", 0.1392, 0.813, 0.7328], ["C", "4c", 0.1813, 0.8492, 0.2381], ["O", "2a", 0, -0.0042, 0], ["O", "4c", 0.0369, 0.2089, 0.7565], ["O", "4c", 0.0234, 0.4533, 0.6621], ["O", "4c", 0.1049, 0.3569, 0.2162], ["O", "4c", 0.0419, 0.8053, 0.733], ["O", "4c", 0.1366, 0.9858, 0.2233], ["O", "4c", 0.1514, 0.7147, 0.1813], ["O", "4c", 0.1947, 0.5084, 0.4456], ["O", "4c", 0.1969, 0.7008, 0.6878], ["O", "4c", 0.1762, 0.9471, 0.784], ["O", "4c", 0.2412, 0.333, 0.6881]], "relaxed_in": "r²SCAN+U (U = 2.3 eV on Co)", "starting_structure": "a calculated one from the Materials Project"}, "ground_state": {"method": "r²SCAN+U", "program": "dft", "energy_above_hull_meV_per_atom": 152}, "notes_on_the_results": {"notes": ["By their coarse meshes of k-points, the list's energies can be several meV off.", "The crystal's relaxation moved far from the starting structure.", "Spins are opposed in all of the Co2–Co3 pairs at 3.42 Å and in all of the Co1–Co1 pairs at 3.44 Å. The pairs that O bridges at over 140° are Co–O–Co at 3.42 Å (162°) and 3.44 Å (178°), all opposed.", "This is the lowest state found from 65 collinear starts. The list's distances and energies, per Co, are from rougher runs with fewer k-points, on one structure close to the final one. With the two compared states relaxed and with the full k-points, this state lies 197 meV per Co below parallel spins. The list leaves out further states, from −238 up.", "Parallel spins gain 9.4 meV per Co by a distortion that changes the crystal's symmetry, to which an opposed order led, and the comparison allows for that.", "The electrons with a U may settle in several states, and this is the lowest that a search found in this cell."]}}